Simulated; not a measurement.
{"material": "amorphous Si₀.₅Zr₀.₅O₁.₇₁N₀.₁₉ on 4H-SiC", "family": "amorphous insulators on GaN and silicon carbide", "design": {"channel": "4H-SiC", "host": "Zr", "guest": "Si", "share": 0.5, "nitrogen": 0.1}, "what": "one periodic stack of amorphous Si₀.₅Zr₀.₅O₁.₇₁N₀.₁₉ and 4H-SiC(0001), with two interfaces", "formula": "Zr18C120H24N8O72Si138", "method": "Quenched from the melt with the learned potential PET-MAD, and partly relaxed in r²SCAN with the channel's inner planes held. The barriers use this stack's line-up, HSE06 edges for the channel, and dielectric-dependent PBE0 edges for the vibrating glass. The channel is two mirrored halves, whose backs are capped with hydrogen and face each other across a gap.", "check_against_measurements": {"summary": "Barriers for holes were compared with 18 photoemission values from three groups, mostly of simple oxides on GaN. A change of insulator within one group's values was 0.63 eV off, against 1.03 eV for predicting no change, but among the metal oxides alone it was hardly better than predicting no change. Barriers for electrons failed the same check (1.6 eV off, no better than no change), and oxynitrides, the interface's own dipole and the other properties are unchecked.", "properties": {"barrier for holes": {"bar": "missed, with an error in a change of 0.63 eV, where 0.5 was allowed and predicting no change gives 1.03", "least_change_taken_as_resolved": "0.65 eV"}}, "failed": {"barrier for electrons": "an error in a change of 1.63 eV, against a bar of 0.50 and 1.60 for predicting no change"}}, "known_limit": "Against 12 measured cases on GaN and SiC, ten of this method's conduction edges were within about 0.8 eV, as often high as low. MgO's was about 3 eV too low, and that of an oxide of Al and Ti 1.5 eV too high. So a change in the barrier for electrons between insulators was no better than predicting none.", "caveats": ["By our own rule, a cell is partly crystallised if its cations' strongest Bragg peak is over half a perfect crystal's. Glassy ones have 0.15 to 0.4 of it, and some lie between.", "The hybrid's gaps of these glasses can miss those of real films by about 2 eV either way. Silica's is 9.9 eV against a measured 8.9 (Afanas'ev and Stesmans, 2000), and MgO's barriers on GaN are 2.3 eV for holes and 0.1 for electrons, against a measured 1.2 and 2.8 (Supardan and colleagues, 2019)."], "against_photoemission": "This very pair wasn't compared. In the check's SiO₂ on 4H-SiC, the insulator's conduction edge over the channel's valence edge is 0.13 eV above one group's measured value, and the barrier for holes is 0.88 eV above one group's measured value. Nitrogen moves the valence edge, and this design may miss by another amount.", "quench_ps": 13.8, "partly_crystallised": false, "strongest_bragg_peak_of_the_cations": 0.243, "barriers_ev": {"electrons": 1.414, "holes": 1.523}, "r2scan_gap_at_one_k_point_ev": 2.85, "largest_force_left_ev_angstrom": 0.11, "structure_from_learned_potential": {"lattice_angstrom": [[9.228, 5.328, 0.0], [-9.228, 5.328, 0.0], [0.0, 0.0, 45.736]], "sites_fractional": [["Si", 0.0053, 0.5085, 0.5999], ["Si", 0.1673, 0.8395, 0.5992], ["Si", 0.9997, 0.0045, 0.5961], ["Si", 0.1646, 0.3348, 0.5984], ["Si", 0.3364, 0.67, 0.5991], ["Si", 0.3337, 0.1798, 0.601], ["Si", 0.5084, 0.5073, 0.5986], ["Si", 0.6663, 0.8385, 0.6002], ["Si", 0.5037, 0.0065, 0.6003], ["Si", 0.6701, 0.3395, 0.599], ["Si", 0.8362, 0.673, 0.5968], ["Si", 0.8328, 0.1703, 0.5993], ["C", 0.1704, 0.6735, 0.586], ["C", 0.3351, 0.0086, 0.5881], ["C", 0.1672, 0.1705, 0.5845], ["C", 0.3362, 0.5019, 0.5858], ["C", 0.5012, 0.8383, 0.5856], ["C", 0.5025, 0.3382, 0.5857], ["C", 0.6704, 0.6747, 0.5849], ["C", 0.8321, 0.0034, 0.5852], ["C", 0.6678, 0.1719, 0.5854], ["C", 0.8376, 0.506, 0.5855], ["C", 0.0024, 0.8375, 0.5838], ["C", 0.0, 0.3391, 0.5861], ["Si", 0.1673, 0.6679, 0.5444], ["Si", 0.3338, 0.0019, 0.5451], ["Si", 0.1673, 0.1674, 0.5437], ["Si", 0.334, 0.5001, 0.5443], ["Si", 0.5004, 0.8343, 0.5444], ["Si", 0.4999, 0.3336, 0.5443], ["Si", 0.6671, 0.6683, 0.5438], ["Si", 0.8323, 0.0002, 0.544], ["Si", 0.6666, 0.1673, 0.5443], ["Si", 0.8342, 0.5007, 0.5441], ["Si", 0.0004, 0.8336, 0.5432], ["Si", 0.9997, 0.3344, 0.5444], ["C", 0.1667, 0.5, 0.5305], ["C", 0.3333, 0.8333, 0.5305], ["C", 0.1667, 1.0, 0.5305], ["C", 0.3333, 0.3333, 0.5305], ["C", 0.5, 0.6667, 0.5305], ["C", 0.5, 0.1667, 0.5305], ["C", 0.6667, 0.5, 0.5305], ["C", 0.8333, 0.8333, 0.5305], ["C", 0.6667, 1.0, 0.5305], ["C", 0.8333, 0.3333, 0.5305], ["C", 0.0, 0.6667, 0.5305], ["C", 0.0, 0.1667, 0.5305], ["Si", 0.1667, 0.5, 0.4891], ["Si", 0.3333, 0.8333, 0.4891], ["Si", 0.1667, 1.0, 0.4891], ["Si", 0.3333, 0.3333, 0.4891], ["Si", 0.5, 0.6667, 0.4891], ["Si", 0.5, 0.1667, 0.4891], ["Si", 0.6667, 0.5, 0.4891], ["Si", 0.8333, 0.8333, 0.4891], ["Si", 0.6667, 1.0, 0.4891], ["Si", 0.8333, 0.3333, 0.4891], ["Si", 0.0, 0.6667, 0.4891], ["Si", 0.0, 0.1667, 0.4891], ["C", 0.1667, 0.6667, 0.4753], ["C", 0.3333, 0.0, 0.4753], ["C", 0.1667, 0.1667, 0.4753], ["C", 0.3333, 0.5, 0.4753], ["C", 0.5, 0.8333, 0.4753], ["C", 0.5, 0.3333, 0.4753], ["C", 0.6667, 0.6667, 0.4753], ["C", 0.8333, 0.0, 0.4753], ["C", 0.6667, 0.1667, 0.4753], ["C", 0.8333, 0.5, 0.4753], ["C", 0.0, 0.8333, 0.4753], ["C", 0.0, 0.3333, 0.4753], ["Si", 0.1667, 0.6667, 0.434], ["Si", 0.3333, 0.0, 0.434], ["Si", 0.1667, 0.1667, 0.434], ["Si", 0.3333, 0.5, 0.434], ["Si", 0.5, 0.8333, 0.434], ["Si", 0.5, 0.3333, 0.434], ["Si", 0.6667, 0.6667, 0.434], ["Si", 0.8333, 0.0, 0.434], ["Si", 0.6667, 0.1667, 0.434], ["Si", 0.8333, 0.5, 0.434], ["Si", 0.0, 0.8333, 0.434], ["Si", 0.0, 0.3333, 0.434], ["C", 1.0, 0.5, 0.4204], ["C", 0.1667, 0.8333, 0.4204], ["C", 0.0, 0.0, 0.4204], ["C", 0.1667, 0.3333, 0.4204], ["C", 0.3333, 0.6667, 0.4204], ["C", 0.3333, 0.1667, 0.4204], ["C", 0.5, 0.5, 0.4204], ["C", 0.6667, 0.8333, 0.4204], ["C", 0.5, 1.0, 0.4204], ["C", 0.6667, 0.3333, 0.4204], ["C", 0.8333, 0.6667, 0.4204], ["C", 0.8333, 0.1667, 0.4204], ["Si", 1.0, 0.5, 0.379], ["Si", 0.1667, 0.8333, 0.379], ["Si", 0.0, 0.0, 0.379], ["Si", 0.1667, 0.3333, 0.379], ["Si", 0.3333, 0.6667, 0.379], ["Si", 0.3333, 0.1667, 0.379], ["Si", 0.5, 0.5, 0.379], ["Si", 0.6667, 0.8333, 0.379], ["Si", 0.5, 1.0, 0.379], ["Si", 0.6667, 0.3333, 0.379], ["Si", 0.8333, 0.6667, 0.379], ["Si", 0.8333, 0.1667, 0.379], ["C", 0.1667, 0.6667, 0.3652], ["C", 0.3333, 0.0, 0.3652], ["C", 0.1667, 0.1667, 0.3652], ["C", 0.3333, 0.5, 0.3652], ["C", 0.5, 0.8333, 0.3652], ["C", 0.5, 0.3333, 0.3652], ["C", 0.6667, 0.6667, 0.3652], ["C", 0.8333, 0.0, 0.3652], ["C", 0.6667, 0.1667, 0.3652], ["C", 0.8333, 0.5, 0.3652], ["C", 0.0, 0.8333, 0.3652], ["C", 0.0, 0.3333, 0.3652], ["H", 0.1667, 0.6667, 0.3418], ["H", 0.3333, 0.0, 0.3418], ["H", 0.1667, 0.1667, 0.3418], ["H", 0.3333, 0.5, 0.3418], ["H", 0.5, 0.8333, 0.3418], ["H", 0.5, 0.3333, 0.3418], ["H", 0.6667, 0.6667, 0.3418], ["H", 0.8333, 0.0, 0.3418], ["H", 0.6667, 0.1667, 0.3418], ["H", 0.8333, 0.5, 0.3418], ["H", 0.0, 0.8333, 0.3418], ["H", 0.0, 0.3333, 0.3418], ["Si", 0.9983, 0.5001, 0.0004], ["Si", 0.1708, 0.8296, 0.997], ["Si", 0.0031, 0.0009, 0.9997], ["Si", 0.1655, 0.3306, 0.9983], ["Si", 0.3307, 0.6639, 0.0021], ["Si", 0.3334, 0.164, 0.9983], ["Si", 0.494, 0.4997, 0.9992], ["Si", 0.6659, 0.831, 0.9989], ["Si", 0.5038, 0.0024, 0.0006], ["Si", 0.6676, 0.3348, 0.0018], ["Si", 0.8326, 0.6693, 0.0032], ["Si", 0.8338, 0.1651, 0.9992], ["C", 0.1645, 0.6649, 0.0138], ["C", 0.3331, 0.9979, 0.0128], ["C", 0.1691, 0.167, 0.0132], ["C", 0.3304, 0.4973, 0.0145], ["C", 0.5002, 0.8329, 0.0132], ["C", 0.4987, 0.3336, 0.0126], ["C", 0.6629, 0.6646, 0.0139], ["C", 0.8327, 0.998, 0.0133], ["C", 0.6697, 0.169, 0.014], ["C", 0.8335, 0.5012, 0.015], ["C", 0.0043, 0.8338, 0.0128], ["C", 0.9994, 0.3332, 0.0128], ["Si", 0.166, 0.6665, 0.0552], ["Si", 0.3325, 0.9993, 0.0545], ["Si", 0.1674, 0.167, 0.0546], ["Si", 0.3325, 0.4989, 0.0553], ["Si", 0.5004, 0.8335, 0.0549], ["Si", 0.4991, 0.3333, 0.0547], ["Si", 0.6654, 0.6662, 0.0553], ["Si", 0.8331, 0.9997, 0.0546], ["Si", 0.6675, 0.1671, 0.0552], ["Si", 0.8335, 0.5, 0.0559], ["Si", 0.0018, 0.8341, 0.0547], ["Si", 0.0002, 0.3333, 0.0546], ["C", 0.1667, 0.5, 0.0687], ["C", 0.3333, 0.8333, 0.0687], ["C", 0.1667, 1.0, 0.0687], ["C", 0.3333, 0.3333, 0.0687], ["C", 0.5, 0.6667, 0.0687], ["C", 0.5, 0.1667, 0.0687], ["C", 0.6667, 0.5, 0.0687], ["C", 0.8333, 0.8333, 0.0687], ["C", 0.6667, 1.0, 0.0687], ["C", 0.8333, 0.3333, 0.0687], ["C", 0.0, 0.6667, 0.0687], ["C", 0.0, 0.1667, 0.0687], ["Si", 0.1667, 0.5, 0.1101], ["Si", 0.3333, 0.8333, 0.1101], ["Si", 0.1667, 1.0, 0.1101], ["Si", 0.3333, 0.3333, 0.1101], ["Si", 0.5, 0.6667, 0.1101], ["Si", 0.5, 0.1667, 0.1101], ["Si", 0.6667, 0.5, 0.1101], ["Si", 0.8333, 0.8333, 0.1101], ["Si", 0.6667, 1.0, 0.1101], ["Si", 0.8333, 0.3333, 0.1101], ["Si", 0.0, 0.6667, 0.1101], ["Si", 0.0, 0.1667, 0.1101], ["C", 0.1667, 0.6667, 0.1239], ["C", 0.3333, 0.0, 0.1239], ["C", 0.1667, 0.1667, 0.1239], ["C", 0.3333, 0.5, 0.1239], ["C", 0.5, 0.8333, 0.1239], ["C", 0.5, 0.3333, 0.1239], ["C", 0.6667, 0.6667, 0.1239], ["C", 0.8333, 0.0, 0.1239], ["C", 0.6667, 0.1667, 0.1239], ["C", 0.8333, 0.5, 0.1239], ["C", 0.0, 0.8333, 0.1239], ["C", 0.0, 0.3333, 0.1239], ["Si", 0.1667, 0.6667, 0.1652], ["Si", 0.3333, 0.0, 0.1652], ["Si", 0.1667, 0.1667, 0.1652], ["Si", 0.3333, 0.5, 0.1652], ["Si", 0.5, 0.8333, 0.1652], ["Si", 0.5, 0.3333, 0.1652], ["Si", 0.6667, 0.6667, 0.1652], ["Si", 0.8333, 0.0, 0.1652], ["Si", 0.6667, 0.1667, 0.1652], ["Si", 0.8333, 0.5, 0.1652], ["Si", 0.0, 0.8333, 0.1652], ["Si", 0.0, 0.3333, 0.1652], ["C", 1.0, 0.5, 0.1788], ["C", 0.1667, 0.8333, 0.1788], ["C", 0.0, 0.0, 0.1788], ["C", 0.1667, 0.3333, 0.1788], ["C", 0.3333, 0.6667, 0.1788], ["C", 0.3333, 0.1667, 0.1788], ["C", 0.5, 0.5, 0.1788], ["C", 0.6667, 0.8333, 0.1788], ["C", 0.5, 1.0, 0.1788], ["C", 0.6667, 0.3333, 0.1788], ["C", 0.8333, 0.6667, 0.1788], ["C", 0.8333, 0.1667, 0.1788], ["Si", 1.0, 0.5, 0.2202], ["Si", 0.1667, 0.8333, 0.2202], ["Si", 0.0, 0.0, 0.2202], ["Si", 0.1667, 0.3333, 0.2202], ["Si", 0.3333, 0.6667, 0.2202], ["Si", 0.3333, 0.1667, 0.2202], ["Si", 0.5, 0.5, 0.2202], ["Si", 0.6667, 0.8333, 0.2202], ["Si", 0.5, 1.0, 0.2202], ["Si", 0.6667, 0.3333, 0.2202], ["Si", 0.8333, 0.6667, 0.2202], ["Si", 0.8333, 0.1667, 0.2202], ["C", 0.1667, 0.6667, 0.234], ["C", 0.3333, 0.0, 0.234], ["C", 0.1667, 0.1667, 0.234], ["C", 0.3333, 0.5, 0.234], ["C", 0.5, 0.8333, 0.234], ["C", 0.5, 0.3333, 0.234], ["C", 0.6667, 0.6667, 0.234], ["C", 0.8333, 0.0, 0.234], ["C", 0.6667, 0.1667, 0.234], ["C", 0.8333, 0.5, 0.234], ["C", 0.0, 0.8333, 0.234], ["C", 0.0, 0.3333, 0.234], ["H", 0.1667, 0.6667, 0.2574], ["H", 0.3333, 0.0, 0.2574], ["H", 0.1667, 0.1667, 0.2574], ["H", 0.3333, 0.5, 0.2574], ["H", 0.5, 0.8333, 0.2574], ["H", 0.5, 0.3333, 0.2574], ["H", 0.6667, 0.6667, 0.2574], ["H", 0.8333, 0.0, 0.2574], ["H", 0.6667, 0.1667, 0.2574], ["H", 0.8333, 0.5, 0.2574], ["H", 0.0, 0.8333, 0.2574], ["H", 0.0, 0.3333, 0.2574], ["O", 0.3846, 0.9328, 0.9138], ["O", 0.0198, 0.5268, 0.6357], ["O", 0.6024, 0.2423, 0.7436], ["Zr", 0.4151, 0.3174, 0.7706], ["Si", 0.7105, 0.6286, 0.8638], ["Zr", 0.2578, 0.7357, 0.9262], ["N", 0.0146, 0.3486, 0.7988], ["O", 0.5833, 0.5575, 0.7815], ["Zr", 0.6233, 0.6244, 0.735], ["O", 0.1495, 0.3141, 0.6336], ["O", 0.0231, 0.9536, 0.7775], ["O", 0.2986, 0.3367, 0.8557], ["Si", 0.9992, 0.0224, 0.6924], ["Si", 0.6136, 0.683, 0.8054], ["N", 0.25, 0.302, 0.7959], ["O", 0.3184, 0.6442, 0.9661], ["O", 0.7073, 0.1796, 0.6949], ["Zr", 0.9839, 0.8742, 0.8242], ["O", 0.3906, 0.8283, 0.7463], ["O", 0.3498, 0.1607, 0.9626], ["O", 0.9426, 0.6841, 0.8136], ["O", 0.8618, 0.3724, 0.8998], ["O", 0.4929, 0.8271, 0.6857], ["N", 0.6175, 0.6284, 0.8943], ["Si", 0.2468, 0.2835, 0.657], ["O", 0.0253, 0.3963, 0.6843], ["O", 0.9737, 0.5111, 0.9638], ["Si", 0.316, 0.497, 0.9494], ["Si", 0.9944, 0.8451, 0.6459], ["Si", 0.158, 0.3747, 0.7784], ["O", 0.6802, 0.3623, 0.6341], ["O", 0.9949, 0.9852, 0.6319], ["O", 0.7641, 0.3534, 0.7908], ["O", 0.5426, 0.5298, 0.6341], ["N", 0.1706, 0.3372, 0.9606], ["O", 0.8421, 0.1636, 0.9634], ["Zr", 0.4018, 0.5289, 0.8784], ["Zr", 0.3392, 0.8543, 0.7086], ["Si", 0.0281, 0.5359, 0.6707], ["N", 0.7168, 0.466, 0.8621], ["O", 0.6866, 0.3575, 0.9652], ["O", 0.0107, 0.0084, 0.9646], ["Zr", 0.4686, 0.1156, 0.9355], ["O", 0.8136, 0.6358, 0.7382], ["Si", 0.7339, 0.4115, 0.8961], ["N", 0.3148, 0.5588, 0.9159], ["O", 0.0879, 0.6491, 0.7656], ["O", 0.6798, 0.8284, 0.7459], ["O", 0.8234, 0.6544, 0.9665], ["O", 0.3646, 0.6709, 0.8592], ["N", 0.8348, 0.2539, 0.8473], ["O", 0.8679, 0.0574, 0.6894], ["O", 0.1374, 0.8634, 0.7301], ["Zr", 0.9401, 0.2555, 0.716], ["O", 0.6544, 0.8362, 0.6367], ["O", 0.3453, 0.9323, 0.8033], ["O", 0.1524, 0.6724, 0.6909], ["Zr", 0.9923, 0.5364, 0.8], ["O", 0.8623, 0.7787, 0.8598], ["O", 0.008, 0.0169, 0.728], ["O", 0.4795, 0.226, 0.8042], ["O", 0.5195, 0.012, 0.6358], ["O", 0.5157, 0.7574, 0.8014], ["Zr", 0.9763, 0.1404, 0.9371], ["O", 0.9906, 0.2249, 0.8976], ["Si", 0.126, 0.9911, 0.7484], ["Zr", 0.6597, 0.2849, 0.8341], ["Zr", 0.7387, 0.7491, 0.9298], ["Si", 0.7582, 0.2821, 0.7587], ["O", 0.8193, 0.1531, 0.6344], ["O", 0.7887, 0.1484, 0.7509], ["O", 0.7817, 0.8179, 0.8025], ["O", 0.0973, 0.4527, 0.8645], ["Zr", 0.4746, 0.6451, 0.6634], ["Zr", 0.8313, 0.9752, 0.7693], ["O", 0.2633, 0.5461, 0.7741], ["O", 0.0925, 0.3002, 0.7456], ["O", 0.429, 0.0618, 0.7006], ["O", 0.4898, 0.1084, 0.8485], ["Si", 0.8264, 0.5097, 0.9537], ["O", 0.327, 0.214, 0.6364], ["O", 0.5261, 0.0223, 0.9655], ["O", 0.8519, 0.693, 0.6341], ["O", 0.5929, 0.6108, 0.8378], ["O", 0.1844, 0.812, 0.9617], ["O", 0.5849, 0.2771, 0.9079], ["O", 0.8606, 0.9382, 0.9165], ["O", 0.6626, 0.8124, 0.9636], ["Si", 0.1958, 0.6268, 0.8597], ["O", 0.3411, 0.435, 0.6736], ["O", 0.1568, 0.6972, 0.8873], ["O", 0.4462, 0.4357, 0.7351], ["O", 0.8901, 0.5518, 0.6827], ["O", 0.1377, 0.8396, 0.6354], ["Si", 0.9465, 0.3207, 0.8776], ["O", 0.4696, 0.5065, 0.9631], ["Zr", 0.6714, 0.0206, 0.6629], ["Si", 0.3677, 0.0679, 0.8225], ["Si", 0.9158, 0.2044, 0.8209], ["O", 0.8002, 0.5465, 0.9205], ["O", 0.3414, 0.6597, 0.6343], ["Si", 0.2044, 0.2184, 0.8305], ["O", 0.1715, 0.6561, 0.8255], ["O", 0.2837, 0.126, 0.751], ["O", 0.7915, 0.0678, 0.803], ["O", 0.6375, 0.6396, 0.6885], ["O", 0.978, 0.8684, 0.6802], ["O", 0.0236, 0.1452, 0.8337], ["O", 0.1464, 0.16, 0.6808], ["Si", 0.5782, 0.2071, 0.7078], ["Zr", 0.3399, 0.7525, 0.7875], ["N", 0.2077, 0.0572, 0.831], ["Zr", 0.6865, 0.4991, 0.6648], ["Zr", 0.9873, 0.6401, 0.7277], ["O", 0.8872, 0.4059, 0.7374], ["O", 0.5844, 0.346, 0.693]]}, "structure_after_r2scan": {"lattice_angstrom": [[9.228, 5.328, 0.0], [-9.228, 5.328, 0.0], [0.0, 0.0, 45.736]], "sites_fractional": [["Si", 0.0035, 0.5039, 0.5998], ["Si", 0.1658, 0.8357, 0.5992], ["Si", 0.9982, 0.0008, 0.5964], ["Si", 0.163, 0.3311, 0.5986], ["Si", 0.3345, 0.6663, 0.5993], ["Si", 0.3319, 0.1759, 0.601], ["Si", 0.5066, 0.5035, 0.5986], ["Si", 0.6648, 0.8347, 0.6001], ["Si", 0.5019, 0.0029, 0.6005], ["Si", 0.668, 0.3354, 0.599], ["Si", 0.8342, 0.6689, 0.5969], ["Si", 0.8313, 0.1666, 0.5995], ["C", 0.1688, 0.67, 0.5861], ["C", 0.3337, 0.0054, 0.5882], ["C", 0.1655, 0.1671, 0.5846], ["C", 0.3344, 0.4986, 0.5859], ["C", 0.4994, 0.835, 0.5857], ["C", 0.5007, 0.3347, 0.5856], ["C", 0.6689, 0.6712, 0.585], ["C", 0.8312, 0.0004, 0.5853], ["C", 0.6664, 0.1686, 0.5855], ["C", 0.836, 0.5024, 0.5856], ["C", 0.0007, 0.8342, 0.5839], ["C", 0.9987, 0.3354, 0.5861], ["Si", 0.1671, 0.6674, 0.5444], ["Si", 0.3336, 0.0013, 0.5451], ["Si", 0.167, 0.1668, 0.5438], ["Si", 0.3337, 0.4994, 0.5444], ["Si", 0.5001, 0.8338, 0.5445], ["Si", 0.4996, 0.333, 0.5443], ["Si", 0.667, 0.6679, 0.5438], ["Si", 0.8321, 0.9997, 0.5441], ["Si", 0.6664, 0.1668, 0.5444], ["Si", 0.834, 0.5002, 0.5441], ["Si", 0.0001, 0.8331, 0.5433], ["Si", 0.9994, 0.3336, 0.5445], ["C", 0.1667, 0.5, 0.5305], ["C", 0.3333, 0.8333, 0.5305], ["C", 0.1667, 1.0, 0.5305], ["C", 0.3333, 0.3333, 0.5305], ["C", 0.5, 0.6667, 0.5305], ["C", 0.5, 0.1667, 0.5305], ["C", 0.6667, 0.5, 0.5305], ["C", 0.8333, 0.8333, 0.5305], ["C", 0.6667, 1.0, 0.5305], ["C", 0.8333, 0.3333, 0.5305], ["C", 0.0, 0.6667, 0.5305], ["C", 0.0, 0.1667, 0.5305], ["Si", 0.1667, 0.5, 0.4891], ["Si", 0.3333, 0.8333, 0.4891], ["Si", 0.1667, 1.0, 0.4891], ["Si", 0.3333, 0.3333, 0.4891], ["Si", 0.5, 0.6667, 0.4891], ["Si", 0.5, 0.1667, 0.4891], ["Si", 0.6667, 0.5, 0.4891], ["Si", 0.8333, 0.8333, 0.4891], ["Si", 0.6667, 1.0, 0.4891], ["Si", 0.8333, 0.3333, 0.4891], ["Si", 0.0, 0.6667, 0.4891], ["Si", 0.0, 0.1667, 0.4891], ["C", 0.1667, 0.6667, 0.4753], ["C", 0.3333, 0.0, 0.4753], ["C", 0.1667, 0.1667, 0.4753], ["C", 0.3333, 0.5, 0.4753], ["C", 0.5, 0.8333, 0.4753], ["C", 0.5, 0.3333, 0.4753], ["C", 0.6667, 0.6667, 0.4753], ["C", 0.8333, 0.0, 0.4753], ["C", 0.6667, 0.1667, 0.4753], ["C", 0.8333, 0.5, 0.4753], ["C", 0.0, 0.8333, 0.4753], ["C", 0.0, 0.3333, 0.4753], ["Si", 0.1667, 0.6667, 0.434], ["Si", 0.3333, 0.0, 0.434], ["Si", 0.1667, 0.1667, 0.434], ["Si", 0.3333, 0.5, 0.434], ["Si", 0.5, 0.8333, 0.434], ["Si", 0.5, 0.3333, 0.434], ["Si", 0.6667, 0.6667, 0.434], ["Si", 0.8333, 0.0, 0.434], ["Si", 0.6667, 0.1667, 0.434], ["Si", 0.8333, 0.5, 0.434], ["Si", 0.0, 0.8333, 0.434], ["Si", 0.0, 0.3333, 0.434], ["C", 1.0, 0.5, 0.4204], ["C", 0.1667, 0.8333, 0.4204], ["C", 0.0, 0.0, 0.4204], ["C", 0.1667, 0.3333, 0.4204], ["C", 0.3333, 0.6667, 0.4204], ["C", 0.3333, 0.1667, 0.4204], ["C", 0.5, 0.5, 0.4204], ["C", 0.6667, 0.8333, 0.4204], ["C", 0.5, 1.0, 0.4204], ["C", 0.6667, 0.3333, 0.4204], ["C", 0.8333, 0.6667, 0.4204], ["C", 0.8333, 0.1667, 0.4204], ["Si", 1.0, 0.5, 0.379], ["Si", 0.1667, 0.8333, 0.379], ["Si", 0.0, 0.0, 0.379], ["Si", 0.1667, 0.3333, 0.379], ["Si", 0.3333, 0.6667, 0.379], ["Si", 0.3333, 0.1667, 0.379], ["Si", 0.5, 0.5, 0.379], ["Si", 0.6667, 0.8333, 0.379], ["Si", 0.5, 1.0, 0.379], ["Si", 0.6667, 0.3333, 0.379], ["Si", 0.8333, 0.6667, 0.379], ["Si", 0.8333, 0.1667, 0.379], ["C", 0.1667, 0.6667, 0.3652], ["C", 0.3333, 0.0, 0.3652], ["C", 0.1667, 0.1667, 0.3652], ["C", 0.3333, 0.5, 0.3652], ["C", 0.5, 0.8333, 0.3652], ["C", 0.5, 0.3333, 0.3652], ["C", 0.6667, 0.6667, 0.3652], ["C", 0.8333, 0.0, 0.3652], ["C", 0.6667, 0.1667, 0.3652], ["C", 0.8333, 0.5, 0.3652], ["C", 0.0, 0.8333, 0.3652], ["C", 0.0, 0.3333, 0.3652], ["H", 0.1667, 0.6667, 0.3418], ["H", 0.3333, 0.0, 0.3418], ["H", 0.1667, 0.1667, 0.3418], ["H", 0.3333, 0.5, 0.3418], ["H", 0.5, 0.8333, 0.3418], ["H", 0.5, 0.3333, 0.3418], ["H", 0.6667, 0.6667, 0.3418], ["H", 0.8333, 0.0, 0.3418], ["H", 0.6667, 0.1667, 0.3418], ["H", 0.8333, 0.5, 0.3418], ["H", 0.0, 0.8333, 0.3418], ["H", 0.0, 0.3333, 0.3418], ["Si", 0.9981, 0.499, 0.0007], ["Si", 0.1704, 0.8282, 0.9973], ["Si", 0.0021, 0.9989, 0.9999], ["Si", 0.1642, 0.328, 0.9987], ["Si", 0.3298, 0.6617, 0.0019], ["Si", 0.3325, 0.1619, 0.9985], ["Si", 0.4936, 0.4977, 0.9995], ["Si", 0.6644, 0.8292, 0.9991], ["Si", 0.503, 0.001, 0.0008], ["Si", 0.6668, 0.3331, 0.0019], ["Si", 0.8316, 0.6676, 0.003], ["Si", 0.8331, 0.1633, 0.9993], ["C", 0.1645, 0.6635, 0.014], ["C", 0.3327, 0.9966, 0.0131], ["C", 0.168, 0.1648, 0.0135], ["C", 0.33, 0.4959, 0.0146], ["C", 0.4989, 0.8311, 0.0132], ["C", 0.498, 0.332, 0.0127], ["C", 0.6627, 0.6631, 0.0139], ["C", 0.8319, 0.9964, 0.0133], ["C", 0.6691, 0.1674, 0.0141], ["C", 0.8331, 0.5003, 0.0151], ["C", 0.0031, 0.8318, 0.0127], ["C", 0.9985, 0.3318, 0.0129], ["Si", 0.166, 0.6662, 0.0551], ["Si", 0.3324, 0.999, 0.0545], ["Si", 0.1673, 0.1666, 0.0546], ["Si", 0.3324, 0.4986, 0.0553], ["Si", 0.5, 0.833, 0.0548], ["Si", 0.499, 0.333, 0.0547], ["Si", 0.6653, 0.6659, 0.0551], ["Si", 0.8329, 0.9993, 0.0546], ["Si", 0.6674, 0.1668, 0.0552], ["Si", 0.8335, 0.4999, 0.0559], ["Si", 0.0016, 0.8336, 0.0546], ["Si", 1.0, 0.3331, 0.0546], ["C", 0.1667, 0.5, 0.0687], ["C", 0.3333, 0.8333, 0.0687], ["C", 0.1667, 1.0, 0.0687], ["C", 0.3333, 0.3333, 0.0687], ["C", 0.5, 0.6667, 0.0687], ["C", 0.5, 0.1667, 0.0687], ["C", 0.6667, 0.5, 0.0687], ["C", 0.8333, 0.8333, 0.0687], ["C", 0.6667, 1.0, 0.0687], ["C", 0.8333, 0.3333, 0.0687], ["C", 0.0, 0.6667, 0.0687], ["C", 0.0, 0.1667, 0.0687], ["Si", 0.1667, 0.5, 0.1101], ["Si", 0.3333, 0.8333, 0.1101], ["Si", 0.1667, 1.0, 0.1101], ["Si", 0.3333, 0.3333, 0.1101], ["Si", 0.5, 0.6667, 0.1101], ["Si", 0.5, 0.1667, 0.1101], ["Si", 0.6667, 0.5, 0.1101], ["Si", 0.8333, 0.8333, 0.1101], ["Si", 0.6667, 1.0, 0.1101], ["Si", 0.8333, 0.3333, 0.1101], ["Si", 0.0, 0.6667, 0.1101], ["Si", 0.0, 0.1667, 0.1101], ["C", 0.1667, 0.6667, 0.1239], ["C", 0.3333, 0.0, 0.1239], ["C", 0.1667, 0.1667, 0.1239], ["C", 0.3333, 0.5, 0.1239], ["C", 0.5, 0.8333, 0.1239], ["C", 0.5, 0.3333, 0.1239], ["C", 0.6667, 0.6667, 0.1239], ["C", 0.8333, 0.0, 0.1239], ["C", 0.6667, 0.1667, 0.1239], ["C", 0.8333, 0.5, 0.1239], ["C", 0.0, 0.8333, 0.1239], ["C", 0.0, 0.3333, 0.1239], ["Si", 0.1667, 0.6667, 0.1652], ["Si", 0.3333, 0.0, 0.1652], ["Si", 0.1667, 0.1667, 0.1652], ["Si", 0.3333, 0.5, 0.1652], ["Si", 0.5, 0.8333, 0.1652], ["Si", 0.5, 0.3333, 0.1652], ["Si", 0.6667, 0.6667, 0.1652], ["Si", 0.8333, 0.0, 0.1652], ["Si", 0.6667, 0.1667, 0.1652], ["Si", 0.8333, 0.5, 0.1652], ["Si", 0.0, 0.8333, 0.1652], ["Si", 0.0, 0.3333, 0.1652], ["C", 1.0, 0.5, 0.1788], ["C", 0.1667, 0.8333, 0.1788], ["C", 0.0, 0.0, 0.1788], ["C", 0.1667, 0.3333, 0.1788], ["C", 0.3333, 0.6667, 0.1788], ["C", 0.3333, 0.1667, 0.1788], ["C", 0.5, 0.5, 0.1788], ["C", 0.6667, 0.8333, 0.1788], ["C", 0.5, 1.0, 0.1788], ["C", 0.6667, 0.3333, 0.1788], ["C", 0.8333, 0.6667, 0.1788], ["C", 0.8333, 0.1667, 0.1788], ["Si", 1.0, 0.5, 0.2202], ["Si", 0.1667, 0.8333, 0.2202], ["Si", 0.0, 0.0, 0.2202], ["Si", 0.1667, 0.3333, 0.2202], ["Si", 0.3333, 0.6667, 0.2202], ["Si", 0.3333, 0.1667, 0.2202], ["Si", 0.5, 0.5, 0.2202], ["Si", 0.6667, 0.8333, 0.2202], ["Si", 0.5, 1.0, 0.2202], ["Si", 0.6667, 0.3333, 0.2202], ["Si", 0.8333, 0.6667, 0.2202], ["Si", 0.8333, 0.1667, 0.2202], ["C", 0.1667, 0.6667, 0.234], ["C", 0.3333, 0.0, 0.234], ["C", 0.1667, 0.1667, 0.234], ["C", 0.3333, 0.5, 0.234], ["C", 0.5, 0.8333, 0.234], ["C", 0.5, 0.3333, 0.234], ["C", 0.6667, 0.6667, 0.234], ["C", 0.8333, 0.0, 0.234], ["C", 0.6667, 0.1667, 0.234], ["C", 0.8333, 0.5, 0.234], ["C", 0.0, 0.8333, 0.234], ["C", 0.0, 0.3333, 0.234], ["H", 0.1667, 0.6667, 0.2574], ["H", 0.3333, 0.0, 0.2574], ["H", 0.1667, 0.1667, 0.2574], ["H", 0.3333, 0.5, 0.2574], ["H", 0.5, 0.8333, 0.2574], ["H", 0.5, 0.3333, 0.2574], ["H", 0.6667, 0.6667, 0.2574], ["H", 0.8333, 0.0, 0.2574], ["H", 0.6667, 0.1667, 0.2574], ["H", 0.8333, 0.5, 0.2574], ["H", 0.0, 0.8333, 0.2574], ["H", 0.0, 0.3333, 0.2574], ["O", 0.3789, 0.9115, 0.9143], ["O", 0.0177, 0.5168, 0.6356], ["O", 0.5998, 0.2247, 0.7442], ["Zr", 0.4068, 0.2944, 0.7712], ["Si", 0.7024, 0.6031, 0.8644], ["Zr", 0.2464, 0.7183, 0.9269], ["N", 0.9933, 0.307, 0.7989], ["O", 0.5798, 0.5296, 0.7816], ["Zr", 0.6147, 0.599, 0.7348], ["O", 0.1472, 0.3087, 0.6339], ["O", 0.0119, 0.9231, 0.7768], ["O", 0.2864, 0.3076, 0.8563], ["Si", 0.9965, 0.012, 0.6923], ["Si", 0.6072, 0.6529, 0.8056], ["N", 0.2408, 0.2789, 0.7965], ["O", 0.3147, 0.6366, 0.9659], ["O", 0.7047, 0.1665, 0.6956], ["Zr", 0.9751, 0.8341, 0.8233], ["O", 0.3802, 0.8008, 0.7457], ["O", 0.3457, 0.155, 0.9628], ["O", 0.9259, 0.6393, 0.8139], ["O", 0.8616, 0.3539, 0.9002], ["O", 0.4918, 0.818, 0.6856], ["N", 0.6093, 0.6079, 0.8945], ["Si", 0.2432, 0.2759, 0.6571], ["O", 0.0185, 0.3819, 0.6848], ["O", 0.9755, 0.5114, 0.964], ["Si", 0.3135, 0.4885, 0.9495], ["Si", 0.9923, 0.8378, 0.6457], ["Si", 0.1427, 0.3452, 0.7797], ["O", 0.6759, 0.3531, 0.6343], ["O", 0.9922, 0.9782, 0.6321], ["O", 0.7605, 0.3307, 0.7919], ["O", 0.5395, 0.5226, 0.6341], ["N", 0.1682, 0.3309, 0.961], ["O", 0.8422, 0.1602, 0.9635], ["Zr", 0.3937, 0.5053, 0.8784], ["Zr", 0.3345, 0.8395, 0.7081], ["Si", 0.0235, 0.5219, 0.6706], ["N", 0.7108, 0.4427, 0.8634], ["O", 0.6876, 0.3563, 0.9657], ["O", 0.0102, 0.0048, 0.9647], ["Zr", 0.4531, 0.0955, 0.9355], ["O", 0.8067, 0.6145, 0.7375], ["Si", 0.733, 0.392, 0.8973], ["N", 0.3108, 0.5468, 0.9157], ["O", 0.0816, 0.643, 0.7657], ["O", 0.6705, 0.8019, 0.7467], ["O", 0.8213, 0.6504, 0.966], ["O", 0.3591, 0.6477, 0.8589], ["N", 0.8245, 0.223, 0.8486], ["O", 0.8634, 0.0437, 0.6894], ["O", 0.1313, 0.8464, 0.7287], ["Zr", 0.9372, 0.2395, 0.7166], ["O", 0.6529, 0.8299, 0.6365], ["O", 0.3584, 0.922, 0.8035], ["O", 0.1495, 0.6578, 0.6903], ["Zr", 0.0032, 0.5121, 0.7993], ["O", 0.8555, 0.7514, 0.8594], ["O", 0.0048, 0.0037, 0.728], ["O", 0.475, 0.2098, 0.8053], ["O", 0.5161, 0.0052, 0.636], ["O", 0.5047, 0.7218, 0.8004], ["Zr", 0.974, 0.1329, 0.9375], ["O", 0.9984, 0.2143, 0.8971], ["Si", 0.1178, 0.9692, 0.7479], ["Zr", 0.6576, 0.2669, 0.8349], ["Zr", 0.7276, 0.7379, 0.9303], ["Si", 0.7544, 0.2618, 0.7598], ["O", 0.8169, 0.1477, 0.6347], ["O", 0.7862, 0.1289, 0.7516], ["O", 0.7749, 0.7875, 0.8027], ["O", 0.0864, 0.4369, 0.8623], ["Zr", 0.4724, 0.6371, 0.6631], ["Zr", 0.821, 0.9487, 0.7701], ["O", 0.2233, 0.5211, 0.7797], ["O", 0.0934, 0.2882, 0.7453], ["O", 0.4256, 0.0491, 0.7013], ["O", 0.4848, 0.0929, 0.8498], ["Si", 0.8262, 0.5056, 0.9538], ["O", 0.324, 0.2076, 0.6365], ["O", 0.5243, 0.0193, 0.9656], ["O", 0.8492, 0.6857, 0.6342], ["O", 0.5843, 0.5811, 0.8381], ["O", 0.1852, 0.8113, 0.9619], ["O", 0.5852, 0.259, 0.9097], ["O", 0.8521, 0.9256, 0.9172], ["O", 0.6579, 0.8086, 0.9638], ["Si", 0.1925, 0.6116, 0.8596], ["O", 0.339, 0.427, 0.674], ["O", 0.1522, 0.6804, 0.8872], ["O", 0.4336, 0.4135, 0.736], ["O", 0.8853, 0.5373, 0.6825], ["O", 0.1362, 0.8339, 0.6354], ["Si", 0.9429, 0.3014, 0.8773], ["O", 0.4692, 0.5033, 0.9633], ["Zr", 0.6683, 0.0118, 0.6625], ["Si", 0.3658, 0.0509, 0.8232], ["Si", 0.8981, 0.167, 0.8219], ["O", 0.8022, 0.5332, 0.9201], ["O", 0.3392, 0.6543, 0.6345], ["Si", 0.1931, 0.1896, 0.8308], ["O", 0.1719, 0.6515, 0.826], ["O", 0.2759, 0.1015, 0.7523], ["O", 0.7717, 0.0305, 0.8042], ["O", 0.6309, 0.6251, 0.6888], ["O", 0.9764, 0.859, 0.6801], ["O", 0.012, 0.1137, 0.8337], ["O", 0.1428, 0.1523, 0.6811], ["Si", 0.576, 0.194, 0.7083], ["Zr", 0.3387, 0.7389, 0.7878], ["N", 0.2002, 0.0301, 0.8304], ["Zr", 0.6828, 0.4877, 0.665], ["Zr", 0.9827, 0.6219, 0.7279], ["O", 0.8846, 0.388, 0.7389], ["O", 0.5846, 0.3358, 0.6941]]}, "definitions": "The barrier for holes is the channel's valence edge less the insulator's, and that for electrons is the insulator's conduction edge less the channel's. By our own rule, the glass's valence edge passes over one filled level for every 20 anions, which in oxides usually puts it 0.2 to 0.7 eV under the highest, and with nitrogen can put it further. Its conduction edge passes over up to as many empty levels that are spread over fewer than ten atoms.", "run_times": ["r²SCAN and HSE06 on the channel's crystal (8 atoms): 8 s on 16 vCPUs (Intel Xeon).", "melt, quench and vibrations of the glass with PET-MAD, 6 runs (110 atoms): 989 to 2,189 s each on 4 vCPUs (AMD EPYC, Intel Xeon).", "r²SCAN relaxation of the glass in the DFT code, 6 runs (110 atoms): 156 to 483 s each on 16 vCPUs (AMD EPYC).", "levels of the glass in the DFT code, once with HSE06 and twice with dielectric-dependent PBE0, 6 runs (110 atoms): 229 to 581 s each on 16 vCPUs (AMD EPYC, Intel Xeon).", "melt and quench of the insulator on the channel with PET-MAD, 10 runs (284 atoms): 714 to 1,800 s each on 16 vCPUs (AMD EPYC, Intel Xeon).", "r²SCAN relaxation of the stack in the DFT code, 10 runs (380 atoms): 240 to 315 s each on 16 vCPUs (AMD EPYC)."]}